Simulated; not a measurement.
{"formula": "CsAuBr6", "space_group": "P-1", "property": "band gap under pressure", "method": {"name": "r²SCAN+rVV10, from cells of slightly less and more volume with the shape and atoms relaxed, at 0 K", "program": "dft", "known_error": "In our tests of r²SCAN on nine mostly stiff crystals without moments, the gap's dE/d ln V was on average 1.0 eV from the measured one and its dE/dP 7 meV per GPa, though a soft crystal's error per GPa can be many times that."}, "notes": ["The slopes leave out spin–orbit coupling, which can change them.", "The remaining notes are on the crystal's structure and ground state.", "In our tests on compounds of Rh, Ir, Pd, Pt or Au with oxygen or a halogen, the gap in r²SCAN+rVV10 was typically 30 to 50% narrower than HSE06's, which may itself be too wide."], "caution": "Some of these results are doubtful; see the notes after them.", "values": {"gap_slope_with_pressure_meV_per_GPa": -22.4, "gap_slope_with_log_volume_eV": 0.25, "least_direct_gap_slope_with_log_volume_eV": 0.82, "hydrostatic_bulk_modulus_GPa": 11.3}, "structure": {"cell": {"a": 4.789, "b": 7.175, "c": 8.735, "alpha": 98.31, "beta": 91.5, "gamma": 113.99}, "sites": [["Cs", "1a", 0, 0, 0], ["Au", "1f", 0.5, 0, 0.5], ["Br", "2i", 0.2064, 0.5816, 0.1046], ["Br", "2i", 0.2998, 0.2358, 0.638], ["Br", "2i", 0.347, 0.7783, 0.6983]], "relaxed_in": "r²SCAN+rVV10", "starting_structure": "a guess, made by putting other elements into another crystal's structure, and relaxing or resizing it with learned potentials"}, "ground_state": {"method": "r²SCAN+rVV10", "program": "dft", "energy_above_hull_meV_per_atom": 4, "band_gap_eV": 1.34, "band_gap_with_spin_orbit_eV": 1.31, "magnetic_order": "none"}, "notes_on_the_results": {"notes": ["With 2% less and more volume (steps of 0.02 in ln V), and the shape and atoms relaxed, the pressure changes by +0.25 and −0.20 GPa, which is a bulk modulus of 11.3 GPa. Each 1% of volume changes a by 0.87%, b by 0.34% and c by −0.19%, and the angles too.", "The r²SCAN+rVV10 gap changes by −2 meV when squeezed and by +9 meV when stretched, so dE/d ln V is 0.25 eV and dE/dP is −22.4 meV per GPa. The two sides differ, so that slope is rough.", "The least direct gap changes by −16 meV when squeezed and by +17 meV when stretched, so its dE/d ln V is 0.82 eV and its dE/dP is −72.6 meV per GPa.", "A slope of under 1 eV in the volume is within the method's error, so even its sign is unsure."]}, "run_times": {"this_property": ["r²SCAN+rVV10 relaxation in a fixed cell, 11 runs (8 atoms, 160 k-points): from 20 s (3 steps) to 31 s (5 steps) on 16 vCPUs (Intel Xeon), summing to 4.4 min.", "r²SCAN+rVV10 single point with band energies, 3 runs (8 atoms, 40 k-points, bands at 71 k-points): 6 to 21 s each on 16 vCPUs (Intel Xeon), summing to 34 s.", "Together these used 80 vCPU-minutes."]}}